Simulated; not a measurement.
{"what": "The passage of one H₂ molecule from the gas through graphene with a four-atom hole (one C and its three neighbours).", "series": ["Gases through graphene with a four-atom hole (one C and its three neighbours) (the gas changes)", "H₂ through openings in graphene (the opening changes)"], "method": "Plane-wave PAW DFT in VASP 6.6.1, with Gaussian smearing of 0.05 eV, and a correction of the energy for the cell's dipole. Structures, and every value that names no other method, are from r²SCAN+rVV10 on a shifted 2×2 k-mesh, at its own lattice constant. Structures, paths and vibrations are on quicker settings (450 eV, coarser grids and softer datasets), and the values under energies are single points at 500 eV. At each minimum and top the next lower total moment was tried too. So was the next higher, if the free guest and the empty sheet have that much, if moments were opposed, or if the gap for turning a spin was under 1.2 eV. Where a low-lying state had two or more unpaired electrons on separate atoms, one start with those opposed was tried as well. The values of HSE06+D3(BJ), rev-vdW-DF2, RPBE+D3(0) are single points at those structures, from r²SCAN+rVV10's lowest spin state and any of another total within 0.4 eV, and not their own minima or saddles. D3 is added by the library dftd3, with no three-body term. Each value under energies includes the change that r²SCAN+rVV10 gave on a shifted 4×4 k-mesh. The periodic cell is neutral, with one guest, and the sheet free-standing, with no substrate or field. Spin is collinear, with no spin–orbit coupling. Energies are static, with no zero-point or thermal terms, except where they say so.", "search": "The learned potential PET-MAD-S 1.6 proposed the structures. It relaxed the gas from 36 random places and turns within the sheet, each at a fixed height and within 2.7 Å of the defect's middle, and from ten above it. From 2 of the lowest of those in which the gas and the sheet stayed whole, it pulled the gas out to both sides, which gave 2 whole ways through. r²SCAN+rVV10 followed the lowest 2 unlike ones from end to end, by our own optimiser: each image was relaxed across the path, with a spring to its proposed place, and the saddles of any highest humps were then converged with no spring. A saddle's order was tested only in the gas's own vibrations. Minima were relaxed in r²SCAN+rVV10 with every atom free and the cell fixed. No way was tried on which the gas comes out in pieces or changes atoms with the sheet, and reactions weren't searched for, so a lower route or minimum may exist.", "lab_check": "This kind missed four of its five marks against measurements, in r²SCAN+rVV10, one of them only for want of two rates. The barriers out of bilayer silica's cage for Ar, Kr and Xe are 1% under, 11% over and 22% over those that we infer from release temperatures on Ru (Zhong et al., Adv. Funct. Mater. 29, 1806583), so their rise from Ar to Xe is 57% too steep. Ten wells on graphene are 19% deeper in all than values scaled from graphite's, and neon's twice as deep. Three wells' heights are within 4%. Of twelve measured limits on rates through perfect sheets, ten are met, and for two we have no rate. We found no measured barrier for a known vacancy, boundary or hole, so those are unchecked.", "known_errors": "The search can miss a lower path or minimum. Eight random cases were searched again, harder and from another seed: seven gave the same within 2 meV, and one a top 16% higher. In cells 1.8 times as large, three cases on graphene and h-BN had tops and wells within 7%. The other functionals are at the main one's lattice constant, so part of their spread is strain. In graphene and h-BN, RPBE gains about 0.8 eV for each Å by which the sheet's bonds lengthen in all, which can be most of a low barrier, and rev-vdW-DF2 a third of that. On the chalcogenides that turns the relaxations' noise into up to 0.01 eV, or all of helium's well. ", "definitions": "Energies count from the free, relaxed gas and the empty sheet, unless they say otherwise. The path runs from above the sheet to below it. A height is that of the gas's centre of mass over the sheet's middle plane, as that lies about the opening. A well is a minimum in which the gas is whole, and none of its atoms lies within 1.2 times their covalent radii's sum of one of the sheet's. A minimum that fails that test counts as bonded, but for a noble gas's. The energy that is simply called the well's is that of the lowest before the path's first hump, or where the faces are alike, of any deeper one after its last, whose mirror image would come first. One within the opening is any between the first and last humps, and can lie outside the sheet. The contacts are the shortest, and the tightest for the atoms' covalent radii, and needn't be whole shells. An element's widening is the mean move, away from the gas and within the sheet's plane, of its atom that is nearest to the gas and any up to 0.3 Å further. A tilt is the angle of the molecule's axis from the upward normal.", "empty_sheet": {"cell": "C68", "lattice_constant_A": 2.456, "faces_are_alike": true, "widest_straight_channel_radius_to_the_nuclei_A": 2.25, "buckling_A": 0.0, "cell_moment_muB": {"r²SCAN+rVV10": 1.0, "HSE06+D3(BJ)": 1.0, "rev-vdW-DF2": 0.01, "RPBE+D3(0)": 0.01}, "about_the_moments": "On the finer k-mesh r²SCAN+rVV10 gives the cell 1.22 μB, so these moments come partly from the coarser one.", "about": "It was relaxed from the lowest form that an earlier search, in our DFT code, had found from starts near the plain cut. One whose atoms have hopped to other sites could be lower.", "largest_move_as_the_opening_relaxed_A": 0.43}, "free_gas": {"bonds_A": ["H–H 0.742"], "moment_muB": 0}, "energies": {"top_over_the_free_gas_eV": {"r²SCAN+rVV10": 1.05, "HSE06+D3(BJ)": 1.05, "rev-vdW-DF2": 1.15, "RPBE+D3(0)": 1.22}, "well_over_the_free_gas_eV": {"r²SCAN+rVV10": -0.052, "HSE06+D3(BJ)": -0.06, "rev-vdW-DF2": -0.056, "RPBE+D3(0)": -0.058}, "top_over_the_well_eV": {"r²SCAN+rVV10": 1.1, "HSE06+D3(BJ)": 1.11, "rev-vdW-DF2": 1.2, "RPBE+D3(0)": 1.28}}, "agreement": {"top_over_the_free_gas": "The 4 functionals span 0.17 eV (16% of r²SCAN+rVV10's value), and agree on the sign.", "well_over_the_free_gas": "The 4 functionals span 0.008 eV (15% of r²SCAN+rVV10's value), and agree on the sign."}, "the_gas's_vibrations_per_cm": {"about": "Harmonic, with the sheet held still, and negative where imaginary. Those under about 100 are within the noise.", "free": [4417], "at_the_top": [694, 697, 968, 970, 4577], "along_the_path": -417}, "what_zero_point_energy_would_add_to_the_top_eV": 0.216, "rates": {"about": "Passages a second through one opening, from the gas at 1 bar, by harmonic transition-state theory with no tunnelling: the prefactor times exp(−top/kT). The prefactor has the ideal gas's free energy, and its vibrations and zero-point energy, free and at the top, with the sheet held still and soft or imaginary modes taken as at least 50 cm⁻¹. It counts one saddle, however many alike there are, and assumes that the opening is empty, so it's rough, by a factor of ten or more. A method whose rate would exceed that at which the gas arrives at the channel is left out.", "at_25_C": {"the_gas's_entropy_J_per_mol_K": 130, "log10_of_arrivals_per_s": 9.2, "log10_of_the_prefactor_per_s": 3.9, "log10_of_the_rate_per_s": {"r²SCAN+rVV10": -13.9, "HSE06+D3(BJ)": -13.9, "rev-vdW-DF2": -15.6, "RPBE+D3(0)": -16.7}, "spread_in_decades": 2.9}, "at_400_C": {"the_gas's_entropy_J_per_mol_K": 154, "log10_of_arrivals_per_s": 9.1, "log10_of_the_prefactor_per_s": 5.3, "log10_of_the_rate_per_s": {"r²SCAN+rVV10": -2.5, "HSE06+D3(BJ)": -2.5, "rev-vdW-DF2": -3.3, "RPBE+D3(0)": -3.8}, "spread_in_decades": 1.3}}, "well_before_the_top": {"height_A": 2.54, "from_the_axis_A": 0.04, "tilt_degrees": 86, "own_bonds_A": ["H–H 0.742"], "closest_contacts_A": ["H to C 3.12", "H to C 3.17", "H to C 3.21", "H to C 3.31", "H to C 3.31", "H to C 3.32"], "bader_charge_e": 0.0, "largest_move_of_a_sheet_atom_A": 0.0, "cell_moment_muB": {"r²SCAN+rVV10": 1.0, "HSE06+D3(BJ)": 1.0, "rev-vdW-DF2": 0.0, "RPBE+D3(0)": 0.0}}, "top_of_the_path": {"height_A": 0.0, "from_the_axis_A": 0.0, "tilt_degrees": 0, "own_bonds_A": ["H–H 0.728"], "closest_contacts_A": ["H to C 2.31", "H to C 2.31", "H to C 2.31", "H to C 2.31", "H to C 2.31", "H to C 2.31"], "bader_charge_e": 0.0, "widening_A": {"C": 0.02}, "largest_move_of_a_sheet_atom_A": 0.03, "cell_moment_muB": {"r²SCAN+rVV10": 1.0, "HSE06+D3(BJ)": 1.0, "rev-vdW-DF2": 0.01, "RPBE+D3(0)": 0.57}, "about_the_moments": "On the finer k-mesh r²SCAN+rVV10 gives the cell 1.26 μB, so these moments come partly from the coarser one.", "energy_of_deforming_the_sheet_alone_eV": 0.03}, "path": {"about": "In r²SCAN+rVV10 on the quicker settings and the coarser mesh, with the smearing's entropy. Here energies count from the first image, in which the gas is already near the sheet, at about -0.03 eV from the free gas. The images include the saddles that were climbed. The others are only roughly relaxed, on springs, and can lie a few per cent over those. Of two humps that mirror each other only one was climbed.", "images_height_A": [3.22, 2.71, 2.2, 1.71, 1.29, 0.78, 0.0, -0.79, -1.3, -1.71, -2.2, -2.71, -3.22], "images_eV": [0.0, -0.02, 0.0, 0.11, 0.37, 0.75, 1.09, 0.75, 0.37, 0.11, 0.0, -0.01, 0.0], "images_tilt_degrees": [79, 79, 79, 65, 22, 1, 0, 13, 9, 59, 72, 72, 72], "images_cell_moment_muB": [1.0, 1.0, 1.0, 1.0, 1.0, 1.0, 1.0, 1.0, 1.0, 1.0, 1.0, 1.0, 1.0], "saddles": [{"height_A": 0.0, "eV": 1.09}], "other_paths_tops_eV": [1.09]}, "structures": {"about": "Cartesian positions in Å, from r²SCAN+rVV10, of the guest and then of 24 of the sheet's atoms about its way.", "cell": [[14.737, 0.0, 0.0], [-7.368, 12.762, 0.0], [0.0, 0.0, 14.0]], "empty": ["C -0.87 2.08 0.00", "C -1.16 3.49 0.00", "C 1.37 -1.79 0.00", "C 2.45 -2.76 0.00", "C 2.23 -0.29 0.00", "C 3.61 -0.74 0.00", "C 0.87 2.08 0.00", "C 2.08 1.20 0.00", "C 0.00 4.28 0.00", "C 1.16 3.50 0.00", "C 3.71 -2.14 0.00", "C 3.50 2.02 0.00", "C 2.41 4.20 0.00", "C -4.85 -0.02 0.00", "C -3.61 -0.74 0.00", "C -2.44 -4.19 0.00", "C -3.71 -2.14 0.00", "C -2.45 -2.76 0.00", "C -2.24 -0.29 0.00", "C -3.50 2.02 0.00", "C -2.09 1.21 0.00", "C 0.00 -4.04 0.00", "C -1.37 -1.79 0.00", "C 0.00 -2.41 0.00"], "well_before_the_top": ["H -0.21 0.27 2.57", "H 0.29 -0.27 2.51", "C -0.87 2.08 0.00", "C -1.16 3.49 0.00", "C 1.37 -1.79 0.00", "C 2.45 -2.76 0.00", "C 2.23 -0.29 0.00", "C 3.61 -0.74 0.00", "C 0.87 2.08 0.00", "C 2.08 1.20 0.00", "C 0.00 4.28 0.00", "C 1.16 3.50 0.00", "C 3.71 -2.14 0.00", "C 3.50 2.02 0.00", "C 2.41 4.20 0.00", "C -4.85 -0.02 0.00", "C -3.61 -0.74 0.00", "C -2.44 -4.19 0.00", "C -3.71 -2.14 0.00", "C -2.45 -2.76 0.00", "C -2.24 -0.29 0.00", "C -3.50 2.02 0.00", "C -2.09 1.21 0.00", "C 0.00 -4.04 0.00", "C -1.37 -1.79 0.00", "C 0.00 -2.41 0.00"], "top_of_the_path": ["H 0.00 0.00 -0.37", "H 0.00 0.00 0.36", "C -0.88 2.10 0.00", "C -1.17 3.51 0.00", "C 1.39 -1.81 0.00", "C 2.46 -2.77 0.00", "C 2.26 -0.30 0.00", "C 3.62 -0.74 0.00", "C 0.88 2.10 0.00", "C 2.10 1.21 0.00", "C 0.00 4.29 0.00", "C 1.17 3.51 0.00", "C 3.72 -2.15 0.00", "C 3.50 2.02 0.00", "C 2.41 4.21 0.00", "C -4.85 -0.02 0.00", "C -3.62 -0.74 0.00", "C -2.44 -4.19 0.00", "C -3.72 -2.15 0.00", "C -2.46 -2.77 0.00", "C -2.26 -0.29 0.00", "C -3.50 2.02 0.00", "C -2.10 1.21 0.00", "C 0.00 -4.04 0.00", "C -1.38 -1.81 0.00", "C 0.00 -2.42 0.00"]}, "run_times": ["r²SCAN+rVV10 relaxations of the perfect sheet's unit in VASP, at eight lattice constants (2 atoms): 292 s on 8 vCPUs (AMD EPYC).", "r²SCAN+rVV10 relaxation in VASP, with any trials of other spin states, 4 runs (68 to 70 atoms): 3,861 to 9,457 s each on 16 vCPUs (AMD EPYC, Intel Xeon).", "r²SCAN+rVV10 relaxation in VASP, with any trials of other spin states (2 atoms): 126 s on 8 vCPUs (AMD EPYC).", "a search for resting places and paths, by the learned potential PET-MAD-S 1.6 (70 atoms): 358 s on 8 vCPUs (AMD EPYC).", "r²SCAN+rVV10 relaxation of one image across its path, in VASP, 27 runs (70 atoms): 423 to 1,518 s each on 16 vCPUs (AMD EPYC, Intel Xeon).", "r²SCAN+rVV10 search for a saddle in VASP, with the guest's vibrations and any trials of other spin states there, 2 runs (70 atoms): 5,692 to 8,694 s each on 16 vCPUs (AMD EPYC).", "single points in VASP, with any trials of other spin states, by r²SCAN+rVV10, rev-vdW-DF2, RPBE+D3(0), 3 runs (68 to 70 atoms): 9,181 to 19,417 s each on 16 vCPUs (AMD EPYC).", "single points in VASP, with any trials of other spin states, by r²SCAN+rVV10, HSE06+D3(BJ), 3 runs (68 to 70 atoms): 8,887 to 10,872 s each on 32 vCPUs (AMD EPYC).", "single points in VASP, with any trials of other spin states, by r²SCAN+rVV10 (68 atoms): 2,950 s on 16 vCPUs (AMD EPYC).", "the guest's vibrations by finite differences, in r²SCAN+rVV10, in VASP (2 atoms): 444 s on 8 vCPUs (Intel Xeon).", "single points in VASP, with any trials of other spin states, by r²SCAN+rVV10, rev-vdW-DF2, RPBE+D3(0) (2 atoms): 145 s on 8 vCPUs (Intel Xeon).", "single points in VASP, with any trials of other spin states, by r²SCAN+rVV10, HSE06+D3(BJ) (2 atoms): 103 s on 8 vCPUs (Intel Xeon).", "single points in VASP, with any trials of other spin states, by r²SCAN+rVV10 (2 atoms): 59 s on 8 vCPUs (Intel Xeon)."]}